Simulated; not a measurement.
{"material": "amorphous SiO₂/largely crystalline HfO₂ with an oxide layer of 50% Li and 50% Lu", "family": "dipole layers between amorphous silica and largely crystalline hafnia", "design": {"dopant": "Li", "codopant": "Lu", "share": 50}, "added_cations_1e14_per_cm2": {"Li": 3.63, "Lu": 3.63}, "method": "Learned potentials made this structure. NEP89 quenched the two films, and PET-MAD relaxed them, and then, with every mass set to 25 u, melted the middle of the stack at 5000 K, held it at 3200 K for 4.5 ps, cooled it to 1400 K in 9 ps and then to 100 K, and relaxed it. r²SCAN at 500 eV (PAW, Γ point, dipole correction) then relaxed it for up to 12 steps, towards 0.12 eV/Å. Atoms tagged 0 stayed where the potentials put them, and those tagged 2 moved as one body. The undoped stacks' and crystalline oxides' values were calculated beforehand in the DFT code, with the same PAW files. A threshold shift is the vacuum step of a blank, which is the same stack with a layer of HfO₂, less this stack's.", "check_against_measurements": "This method missed its check: for six elements, differences between mean shifts were 0.32 V off, where 0.25 was allowed and predicting no change gives 0.44. That supports a large change's direction, and not its size. The other quantities are unchecked. No measured shift was compared for Li. No measured shift was compared for Lu.", "limits": "There is no silicon channel, gate metal or fixed charge, and the layer was put at the interface by hand. The potentials have no explicit long-range electrostatics. PET-MAD's energies favour large dipoles more than r²SCAN's do, so it probably exaggerates differences between layers. The slab's free faces can set its gap. The melt's height is fixed by an assumed volume for each oxide, which the added thickness mostly repeats.", "note": "This is one small glass. Its step scatters from glass to glass by 0.6 to 1.2 V, depending on the layer, so only the mean of many is a prediction. A state's shares are as the DFT code divides it among the atoms, and another division would give other shares.", "zero_of_the_shifts": "The blank only adds HfO₂ to HfO₂, which should shift nothing, yet its vacuum step lies 0.26 ± 0.05 V from that of the stack with no layer, for an unknown cause. So the zero of these shifts is unsure by about that much, and those from the blank were mostly more negative than the measured ones.", "threshold_shift_of_all_cells_V": {"mean": -0.632, "standard_error": 0.084, "cells": 128, "mean_from_the_stack_with_no_layer": -0.367}, "r2SCAN": {"vacuum_step_hafnia_less_silica_eV": -1.156, "slab_gap_eV": 4.097, "highest_filled_state_shares": {"Si": 0.0, "O": 0.94, "Hf": 0.05, "Lu": 0.0, "Li": 0.0}, "lowest_empty_state_shares": {"Si": 0.0, "O": 0.39, "Hf": 0.61, "Lu": 0.0, "Li": 0.0}, "threshold_shift_V": -0.927, "largest_force_left_eV_per_angstrom": 0.092, "dopants": {"Li": {"effective_coordination_number": 3.25, "oxygen_bond_angstrom": 1.943, "share_of_its_oxygens_on_Si": 0.69, "share_of_its_oxygens_on_Hf": 0.38}, "Lu": {"effective_coordination_number": 5.07, "oxygen_bond_angstrom": 2.199, "share_of_its_oxygens_on_Si": 0.68, "share_of_its_oxygens_on_Hf": 0.63}}, "Si_O_Si_bridges": 37, "oxygens_on_one_Si": 22, "O_O_bonds": 0}, "structure_from_the_learned_potentials": {"cell_angstrom": [10.5, 10.5, 28.0], "elements": "Si Si Si O O Si O Si O O O O O Si O Si O Si O O O Si O O Si O O O O O Si Si Si O Si Si O Si O O O O Si O Si O O O O O Si Si O O O Si Si O O O Si O O Si O O O O O O O O Hf O O O Hf O O O O O O O O O O O Hf Hf O O O O Hf O Hf Hf Hf Hf Hf O O O O Hf O Hf O Hf Hf O O O O Hf O O Hf O Hf Hf Hf O O Hf Hf O Hf Hf O O O O Hf O O O O O O O O O O Lu O O O Li Li Lu Li Li O Lu Lu O O O", "tags": "1000001001111010101000100000111111001100000110100011111111101111011010001222122122122221111112211121212112121222112111222112211122122121112212211111111111111111", "positions_angstrom": [[4.458, 6.262, 11.815], [4.351, 6.326, 8.739], [2.448, 8.462, 7.891], [2.838, 4.144, 6.05], [7.627, 9.33, 5.193], [5.653, 1.527, 7.64], [5.104, 0.77, 8.965], [7.677, 0.293, 5.887], [6.146, 0.677, 6.321], [2.384, 3.298, 14.1], [1.859, 8.445, 18.632], [3.788, 6.438, 10.301], [3.86, 7.277, 12.945], [7.079, 5.138, 5.993], [1.226, 8.314, 12.061], [1.261, 4.443, 6.3], [2.011, 3.82, 10.24], [0.442, 7.311, 6.241], [3.765, 9.909, 10.974], [1.574, 8.473, 6.507], [0.241, 3.421, 5.499], [9.214, 2.897, 5.816], [9.893, 3.709, 9.99], [8.537, 1.519, 5.156], [8.112, 7.9, 5.823], [5.745, 7.101, 8.581], [7.882, 7.853, 7.444], [10.353, 6.924, 7.692], [0.647, 1.932, 11.399], [9.427, 7.67, 13.071], [0.16, 7.37, 9.228], [10.126, 8.52, 11.821], [7.227, 5.684, 11.13], [0.663, 6.009, 9.991], [7.291, 6.694, 8.433], [4.309, 4.074, 6.729], [9.574, 0.759, 15.603], [4.127, 9.464, 16.142], [3.362, 9.729, 8.238], [4.557, 2.524, 7.041], [8.149, 4.062, 5.431], [8.451, 0.153, 7.305], [8.473, 1.536, 8.173], [9.708, 8.134, 10.28], [3.72, 0.138, 9.551], [7.405, 5.312, 7.585], [1.456, 8.333, 9.167], [3.285, 7.091, 7.805], [7.002, 2.208, 8.243], [9.685, 7.836, 5.388], [8.383, 1.636, 14.79], [9.671, 2.246, 10.702], [7.952, 6.388, 9.855], [7.505, 2.347, 15.958], [9.398, 2.697, 14.061], [8.686, 8.259, 17.238], [3.76, 3.395, 13.116], [9.27, 1.184, 9.532], [5.187, 2.946, 13.74], [4.376, 4.826, 8.164], [2.148, 2.311, 10.821], [6.009, 6.674, 11.606], [3.258, 2.286, 11.995], [0.729, 4.455, 9.493], [0.984, 4.418, 7.92], [2.588, 1.323, 9.637], [6.541, 4.258, 10.89], [9.368, 2.627, 7.413], [8.652, 8.276, 15.633], [7.318, 6.586, 5.258], [1.026, 5.926, 5.663], [5.529, 4.662, 5.803], [2.849, 10.086, 19.032], [3.836, 6.376, 21.021], [6.323, 1.13, 22.78], [3.836, 9.876, 21.023], [4.087, 2.74, 18.663], [6.365, 6.376, 20.823], [1.118, 6.372, 20.844], [1.346, 2.449, 16.349], [6.322, 4.627, 22.778], [3.523, 1.122, 22.841], [4.775, 0.766, 19.169], [8.762, 8.124, 22.844], [1.077, 4.623, 22.801], [6.323, 8.132, 22.773], [9.092, 2.869, 21.029], [10.16, 1.254, 19.126], [6.432, 9.85, 18.584], [4.891, 6.806, 14.88], [5.079, 8.257, 19.179], [10.44, 4.612, 19.247], [5.636, 9.726, 16.749], [6.364, 9.883, 20.819], [2.374, 6.373, 22.424], [3.652, 7.833, 16.254], [1.565, 7.48, 16.95], [8.033, 6.62, 14.191], [10.21, 1.121, 21.324], [8.843, 1.32, 17.594], [7.615, 9.874, 22.408], [3.894, 5.063, 15.091], [1.119, 9.874, 20.843], [3.112, 10.273, 17.068], [7.191, 1.322, 18.583], [2.374, 2.872, 22.424], [4.217, 9.69, 14.549], [10.207, 4.621, 21.326], [9.659, 9.984, 12.251], [7.615, 6.374, 22.411], [2.374, 9.873, 22.424], [9.092, 9.872, 21.027], [9.936, 7.301, 17.7], [2.542, 3.966, 18.268], [6.367, 2.872, 20.821], [0.827, 2.893, 18.664], [7.688, 5.053, 18.446], [9.656, 3.166, 17.389], [7.615, 2.87, 22.41], [3.522, 8.123, 22.84], [4.954, 4.626, 21.305], [0.799, 2.013, 14.489], [6.083, 6.276, 18.594], [1.12, 2.867, 20.842], [3.838, 2.874, 21.025], [9.426, 5.192, 17.497], [2.587, 4.069, 16.19], [8.658, 5.485, 15.688], [4.953, 8.127, 21.302], [4.955, 1.126, 21.304], [4.344, 2.926, 16.737], [1.078, 8.125, 22.801], [8.761, 4.62, 22.842], [7.363, 7.821, 18.099], [10.208, 8.124, 21.326], [5.067, 4.496, 19.178], [1.367, 0.291, 13.872], [8.582, 9.792, 17.795], [1.079, 1.125, 22.801], [8.765, 1.12, 22.843], [6.374, 5.307, 14.159], [9.092, 6.373, 21.032], [3.521, 4.625, 22.839], [2.371, 1.51, 19.005], [8.426, 2.203, 11.671], [10.058, 9.426, 14.402], [1.037, 8.488, 15.464], [8.224, 5.433, 12.395], [5.668, 5.983, 16.694], [2.006, 6.95, 11.055], [6.264, 9.808, 14.526], [5.943, 3.957, 15.741], [8.132, 0.426, 12.131], [7.439, 3.269, 19.364], [3.966, 4.789, 12.289], [2.892, 9.445, 12.842], [7.13, 3.477, 12.697], [1.187, 5.508, 16.571], [7.498, 0.696, 13.866], [6.466, 7.871, 14.351]]}, "structure_after_r2SCAN": {"cell_angstrom": [10.5, 10.5, 28.0], "elements": "Si Si Si O O Si O Si O O O O O Si O Si O Si O O O Si O O Si O O O O O Si Si Si O Si Si O Si O O O O Si O Si O O O O O Si Si O O O Si Si O O O Si O O Si O O O O O O O O Hf O O O Hf O O O O O O O O O O O Hf Hf O O O O Hf O Hf Hf Hf Hf Hf O O O O Hf O Hf O Hf Hf O O O O Hf O O Hf O Hf Hf Hf O O Hf Hf O Hf Hf O O O O Hf O O O O O O O O O O Lu O O O Li Li Lu Li Li O Lu Lu O O O", "tags": "1000001001111010101000100000111111001100000110100011111111101111011010001222122122122221111112211121212112121222112111222112211122122121112212211111111111111111", "positions_angstrom": [[4.528, 6.273, 11.809], [4.351, 6.326, 8.739], [2.448, 8.462, 7.891], [2.838, 4.144, 6.05], [7.627, 9.33, 5.193], [5.653, 1.527, 7.64], [5.132, 0.752, 8.956], [7.677, 0.293, 5.887], [6.146, 0.677, 6.321], [2.546, 3.316, 14.111], [2.086, 8.462, 18.581], [3.824, 6.449, 10.309], [3.986, 7.29, 12.962], [7.079, 5.138, 5.993], [1.341, 8.364, 12.03], [1.261, 4.443, 6.3], [2.066, 3.829, 10.224], [0.442, 7.311, 6.241], [3.833, 9.896, 10.964], [1.574, 8.473, 6.507], [0.241, 3.421, 5.499], [9.214, 2.897, 5.816], [9.941, 3.696, 10.002], [8.537, 1.519, 5.156], [8.112, 7.9, 5.823], [5.745, 7.101, 8.581], [7.882, 7.853, 7.444], [10.353, 6.924, 7.692], [0.724, 1.914, 11.368], [9.592, 7.672, 13.07], [0.16, 7.36, 9.228], [10.236, 8.544, 11.815], [7.314, 5.691, 11.115], [0.687, 6.009, 9.989], [7.291, 6.694, 8.433], [4.309, 4.074, 6.729], [9.783, 0.78, 15.602], [4.351, 9.49, 16.127], [3.362, 9.729, 8.238], [4.557, 2.524, 7.041], [8.149, 4.062, 5.431], [8.451, 0.153, 7.305], [8.473, 1.536, 8.173], [9.75, 8.148, 10.299], [3.754, 0.126, 9.546], [7.405, 5.312, 7.585], [1.47, 8.311, 9.169], [3.285, 7.091, 7.805], [7.002, 2.208, 8.243], [9.685, 7.836, 5.388], [8.589, 1.66, 14.787], [9.74, 2.224, 10.698], [8.004, 6.407, 9.828], [7.726, 2.397, 15.943], [9.615, 2.705, 14.05], [8.91, 8.272, 17.228], [3.88, 3.394, 13.088], [9.289, 1.185, 9.523], [5.302, 2.942, 13.71], [4.376, 4.826, 8.164], [2.215, 2.321, 10.804], [6.077, 6.666, 11.575], [3.342, 2.306, 11.965], [0.766, 4.455, 9.498], [0.984, 4.418, 7.92], [2.64, 1.32, 9.626], [6.65, 4.255, 10.877], [9.368, 2.627, 7.413], [8.849, 8.307, 15.624], [7.318, 6.586, 5.258], [1.026, 5.926, 5.663], [5.529, 4.662, 5.803], [3.1, 10.073, 19.029], [4.124, 6.382, 21.008], [6.612, 1.135, 22.768], [4.125, 9.881, 21.01], [4.331, 2.737, 18.668], [6.654, 6.382, 20.811], [1.407, 6.378, 20.832], [1.578, 2.445, 16.389], [6.611, 4.633, 22.765], [3.812, 1.128, 22.828], [5.047, 0.758, 19.148], [9.052, 8.13, 22.831], [1.366, 4.628, 22.788], [6.612, 8.138, 22.761], [9.381, 2.875, 21.016], [10.427, 1.249, 19.114], [6.669, 9.869, 18.563], [5.081, 6.803, 14.874], [5.318, 8.281, 19.167], [10.7, 4.618, 19.235], [5.868, 9.732, 16.729], [6.654, 9.889, 20.807], [2.663, 6.379, 22.411], [3.884, 7.86, 16.24], [1.788, 7.479, 16.91], [8.227, 6.615, 14.182], [10.499, 1.126, 21.311], [9.102, 1.324, 17.607], [7.904, 9.88, 22.396], [4.093, 5.073, 15.091], [1.408, 9.88, 20.83], [3.348, 10.3, 17.062], [7.439, 1.36, 18.555], [2.663, 2.877, 22.411], [4.426, 9.728, 14.538], [10.496, 4.626, 21.314], [9.773, 10.002, 12.261], [7.904, 6.379, 22.398], [2.663, 9.879, 22.412], [9.381, 9.878, 21.014], [10.173, 7.323, 17.666], [2.801, 3.97, 18.28], [6.656, 2.878, 20.808], [1.086, 2.896, 18.652], [7.935, 5.078, 18.419], [9.898, 3.176, 17.386], [7.904, 2.876, 22.397], [3.812, 8.129, 22.827], [5.243, 4.631, 21.292], [0.988, 2.023, 14.531], [6.328, 6.278, 18.578], [1.408, 2.873, 20.829], [4.127, 2.88, 21.012], [9.684, 5.196, 17.481], [2.818, 4.065, 16.2], [8.9, 5.504, 15.679], [5.242, 8.133, 21.29], [5.244, 1.131, 21.291], [4.572, 2.934, 16.74], [1.367, 8.13, 22.788], [9.05, 4.626, 22.829], [7.592, 7.831, 18.087], [10.497, 8.129, 21.313], [5.34, 4.49, 19.166], [1.545, 0.311, 13.885], [8.819, 9.803, 17.793], [1.368, 1.131, 22.788], [9.054, 1.126, 22.83], [6.578, 5.284, 14.159], [9.382, 6.378, 21.019], [3.81, 4.63, 22.826], [2.635, 1.503, 19.018], [8.52, 2.181, 11.698], [10.263, 9.434, 14.393], [1.275, 8.449, 15.386], [8.339, 5.469, 12.353], [5.88, 5.983, 16.692], [2.086, 7.072, 10.915], [6.491, 9.802, 14.573], [6.157, 3.96, 15.753], [8.217, 0.401, 12.158], [7.66, 3.288, 19.3], [4.066, 4.798, 12.284], [3.032, 9.438, 12.874], [7.232, 3.482, 12.689], [1.416, 5.496, 16.592], [7.685, 0.702, 13.907], [6.659, 7.854, 14.341]]}, "run_times": ["melt and quench of 2 cells with the learned potential PET-MAD, 64 runs (160 atoms): 1,886 to 5,383 s each on 4 vCPUs (AMD EPYC, Intel Xeon).", "r²SCAN relaxation, 128 runs (160 atoms): 102 to 1,441 s each on 16 vCPUs (AMD EPYC, Intel Xeon).", "HSE06 single point, 4 runs (160 atoms): 375 to 519 s each on 16 vCPUs (AMD EPYC)."]}